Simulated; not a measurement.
{"formula": "La2RuRhB2N2", "space_group": "P-4m2", "property": "plasma frequency and Fermi velocity", "method": {"name": "r²SCAN", "program": "The DFT code and BoltzTraP2 26.3.1", "known_error": "In our tests on 28 metals, its plasma frequencies missed the measured ones by 13% in the median and were mostly too high, most of all in the magnets Fe and FeSn, at 1.7 and 2.6 times the measured."}, "notes": ["BoltzTraP2 interpolated the bands from 440 irreducible k-points. The sums over the Fermi surface are at 300 K, without spin–orbit coupling. The plasma frequency is Drude's, unscreened. All electrons are taken to have one mean free path λ, which isn't calculated. Correlations that make electrons heavier are left out."], "values": {"plasma_frequency_eV": 4.09, "rms_fermi_velocity_1e5_m_per_s": 5.4, "resistivity_times_mean_free_path_1e-16_ohm_m2": 16.7, "lowest_plasma_frequency_eV": 2.36, "highest_plasma_frequency_eV": 4.73, "resistivity_times_mean_free_path_along_best_axis_1e-16_ohm_m2": 12.5, "resistivity_times_mean_free_path_along_worst_axis_1e-16_ohm_m2": 49.7}, "structure": {"cell": {"a": 3.839, "c": 7.623}, "sites": [["La", "2g", 0, 0.5, 0.3266], ["Ru", "1a", 0, 0, 0], ["Rh", "1b", 0.5, 0.5, 0], ["B", "2g", 0, 0.5, 0.8493], ["N", "2g", 0, 0.5, 0.6564]], "relaxed_in": "r²SCAN", "starting_structure": "a calculated one from the Open Quantum Materials Database"}, "ground_state": {"method": "r²SCAN", "program": "dft", "energy_above_hull_meV_per_atom": 15, "magnetic_order": "none"}, "notes_on_the_results": {"notes": ["The plasma frequency is 4.73 eV in the ab plane and 2.36 along c, with a root mean square of 4.09. On their own k-mesh, these sums have 0.31 states per eV and atom at the Fermi level.", "The resistivity times λ is 12.5 × 10⁻¹⁶ Ω m² in the ab plane and 49.7 along c, with a harmonic mean of 16.7."]}, "run_times": {"this_property": ["r²SCAN single point with band energies, 2 runs (8 atoms, 384 k-points): 18 s (bands at 75 k-points) and 21 s (bands at 175 k-points) on 4 vCPUs (AMD EPYC).", "r²SCAN single point with band energies, 3 runs (8 atoms, 384 k-points): from 10 s (bands at 440 k-points) to 13 s (bands at 320 k-points) on 16 vCPUs (AMD EPYC), summing to 34 s.", "BoltzTraP2, band interpolation and Boltzmann transport, 3 runs (8 atoms, 5 bands): from 5 s (75 irreducible k-points) to 7 s (440 irreducible k-points) on 4 vCPUs (Intel Xeon), summing to 17 s.", "Together these used 13 vCPU-minutes."]}}